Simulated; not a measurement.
{"material": "amorphous SiO₂/largely crystalline HfO₂ with an oxide layer of 50% Tc and 50% Y, at 3.6×10¹⁴ cations/cm²", "family": "thinner and thicker dipole layers between amorphous silica and largely crystalline hafnia", "design": {"dopant": "Tc", "codopant": "Y", "share": 50, "cations": 4}, "added_cations_1e14_per_cm2": {"Tc": 1.81, "Y": 1.81}, "method": "Learned potentials made this structure. NEP89 quenched the two films, and PET-MAD relaxed them, and then, with every mass set to 25 u, melted the middle of the stack at 5000 K, held it at 3200 K for 4.5 ps, cooled it to 1400 K in 9 ps and then to 100 K, and relaxed it. r²SCAN at 500 eV (PAW, Γ point, dipole correction) then relaxed it for up to 12 steps, towards 0.12 eV/Å. Atoms tagged 0 stayed where the potentials put them, and those tagged 2 moved as one body. The undoped stacks' and crystalline oxides' values were calculated beforehand in the DFT code, with the same PAW files. A threshold shift is the vacuum step of a blank, which is the same stack with a layer of HfO₂, less this stack's. In trials with Tc alone, at eight cations a cell, no chain of bonds joined the silica to the hafnia in 8 of 11 cells. The shift of such a cell is that of two separate faces with the oxide between them, and not of a bonded gate stack. The blank's layer has as many cations as this one. What HSE06 adds to the blank is taken from a blank with eight. No cell was tested for whether bonds still join the silica to the hafnia.", "check_against_measurements": "At this dose the method failed its check. With La, Al and Y, mean shifts from the blank were 0.165 V off, where predicting no shift gives 0.166, though the three came out in the measured order. From the stack with no layer, which wasn't the check's zero, they were 0.05 V off. The measured values were interpolated or scaled from other doses, and the other elements and quantities are unchecked at this one. No measured shift was compared for Tc. Measured with Y alone, in other stacks: −0.14 V for 0.1 nm of its oxide, and −0.22 V for 0.7 nm (Zheng et al., IEEE Transactions on Electron Devices, 2022).", "limits": "There is no silicon channel, gate metal or fixed charge, and the layer was put at the interface by hand. The potentials have no explicit long-range electrostatics. PET-MAD's energies favour large dipoles more than r²SCAN's do, so it probably exaggerates differences between layers. The slab's free faces can set its gap. The melt's height is fixed by an assumed volume for each oxide, which the added thickness mostly repeats.", "note": "This is one small glass. Its step scatters from glass to glass by 0.6 to 1.2 V, depending on the layer, so only the mean of many is a prediction. A state's shares are as the DFT code divides it among the atoms, and another division would give other shares.", "zero_of_the_shifts": "The blank only adds HfO₂ to HfO₂, which should shift nothing, yet its vacuum step lies 0.21 ± 0.05 V from that of the stack with no layer, for an unknown cause. So the zero of these shifts is unsure by about that much, and those from the blank were mostly more negative than the measured ones.", "threshold_shift_of_all_cells_V": {"mean": -0.266, "standard_error": 0.083, "cells": 114, "mean_from_the_stack_with_no_layer": -0.044}, "r2SCAN": {"vacuum_step_hafnia_less_silica_eV": -0.15, "slab_gap_eV": 1.217, "highest_filled_state_shares": {"Si": 0.0, "O": 0.95, "Hf": 0.05, "Tc": 0.0, "Y": 0.0}, "lowest_empty_state_shares": {"Si": 0.01, "O": 0.5, "Hf": 0.0, "Tc": 0.49, "Y": 0.0}, "threshold_shift_V": -1.713, "largest_force_left_eV_per_angstrom": 1.141, "dopants": {"Tc": {"effective_coordination_number": 3.99, "oxygen_bond_angstrom": 1.738, "share_of_its_oxygens_on_Si": 0.11, "share_of_its_oxygens_on_Hf": 0.33}, "Y": {"effective_coordination_number": 5.5, "oxygen_bond_angstrom": 2.284, "share_of_its_oxygens_on_Si": 0.0, "share_of_its_oxygens_on_Hf": 0.8}}, "Si_O_Si_bridges": 47, "oxygens_on_one_Si": 2, "O_O_bonds": 0}, "structure_from_the_learned_potentials": {"cell_angstrom": [10.5, 10.5, 29.0], "elements": "Si O Si O O O O O O Si O O O O Si Si O Si O Si O O O O Si O Si Si O O Si O O Si Si Si O O O Si O Si O O O Si Si Si Si O O O O O O O O O O O Si Si O O Si O O Si O O O O Hf O O O O O O O O O O O Hf Hf Hf O Hf O O O O O Hf Hf O O Hf O Hf O O O Hf O O O O Hf Hf O O Hf O O O O Hf Hf O O Hf Hf O O Hf O O Hf O O O Hf Hf O O O Hf O Hf O Hf O O Tc Y O O O Tc Y O O O O O O", "tags": "11101010110010101110000110000110000010011010110111100110111000100001110011112122211211121222111221212222121122212221211121121112211112211221222211111111111111", "positions_angstrom": [[5.17, 8.626, 11.866], [10.358, 0.892, 10.385], [2.233, 8.635, 11.587], [9.895, 1.526, 6.33], [2.07, 2.076, 10.594], [2.95, 8.216, 5.608], [3.644, 8.762, 12.435], [3.954, 6.67, 9.032], [10.452, 3.369, 14.641], [0.004, 0.338, 11.921], [7.539, 0.433, 5.561], [5.524, 9.154, 5.533], [1.453, 7.214, 11.819], [8.316, 4.594, 7.973], [7.788, 9.548, 11.597], [4.426, 3.384, 8.856], [1.701, 3.781, 12.391], [7.202, 4.698, 9.135], [9.535, 3.414, 12.244], [0.412, 2.685, 6.873], [1.203, 8.597, 7.519], [1.874, 0.763, 8.497], [1.94, 2.366, 6.456], [6.953, 6.145, 9.879], [7.073, 6.648, 11.44], [10.326, 4.081, 6.308], [7.068, 9.426, 6.003], [8.041, 10.284, 8.602], [0.317, 2.795, 8.502], [5.187, 8.731, 10.242], [0.356, 3.076, 13.126], [9.375, 7.399, 7.553], [2.1, 6.208, 7.102], [9.219, 7.242, 5.936], [4.06, 9.236, 6.262], [2.875, 1.327, 7.307], [0.492, 1.476, 12.926], [3.12, 4.274, 8.527], [8.546, 5.795, 5.611], [8.754, 4.538, 11.468], [6.308, 9.717, 12.292], [1.636, 7.568, 6.329], [5.68, 7.101, 12.154], [5.764, 4.244, 8.502], [7.883, 3.798, 10.31], [2.934, 3.007, 11.558], [8.265, 1.59, 6.438], [4.018, 8.277, 9.243], [0.502, 6.662, 10.602], [4.217, 3.334, 10.543], [7.66, 10.202, 10.133], [0.289, 7.352, 5.403], [3.415, 0.221, 6.263], [8.046, 7.949, 11.487], [2.656, 8.744, 10.012], [9.588, 9.929, 8.267], [7.682, 5.427, 12.316], [5.794, 3.993, 14.382], [9.05, 10.231, 12.342], [7.849, 1.303, 8.017], [10.303, 8.498, 8.316], [2.657, 5.803, 8.577], [1.454, 5.839, 9.616], [7.112, 9.356, 7.635], [8.732, 4.411, 6.429], [4.313, 8.902, 7.814], [8.168, 8.371, 5.402], [0.964, 1.658, 9.491], [1.204, 9.769, 11.998], [10.436, 7.986, 9.844], [4.19, 2.051, 7.953], [7.878, 3.098, 5.937], [4.296, 9.804, 18.17], [0.602, 5.779, 16.236], [0.525, 5.876, 19.779], [3.795, 2.54, 12.918], [0.809, 4.24, 23.598], [4.097, 3.12, 19.365], [4.31, 4.241, 23.598], [0.81, 9.49, 23.598], [9.562, 1.831, 21.588], [4.354, 0.676, 19.956], [6.252, 8.68, 14.611], [7.81, 9.489, 23.597], [7.814, 10.281, 17.632], [4.498, 4.757, 18.315], [6.083, 7.344, 19.488], [4.312, 9.489, 23.598], [0.699, 4.887, 18.071], [6.061, 9.806, 21.778], [6.059, 1.833, 21.588], [9.562, 9.806, 21.777], [7.806, 8.482, 19.242], [1.033, 3.101, 19.007], [9.673, 2.028, 16.026], [2.56, 8.339, 23.169], [4.307, 7.049, 23.536], [9.825, 5.654, 10.972], [9.561, 3.09, 23.17], [9.681, 0.688, 17.895], [4.311, 5.674, 22.068], [7.813, 4.24, 23.598], [7.813, 7.048, 23.538], [4.312, 1.799, 23.545], [9.43, 7.287, 19.503], [2.56, 4.558, 21.78], [4.554, 8.537, 19.585], [4.909, 6.687, 15.679], [9.562, 4.554, 21.776], [6.061, 3.089, 23.171], [9.562, 8.338, 23.169], [7.823, 0.724, 19.742], [0.811, 7.048, 23.542], [4.312, 0.427, 22.072], [2.555, 7.085, 21.584], [4.601, 5.805, 19.928], [0.812, 1.799, 23.544], [2.719, 0.603, 17.957], [7.76, 4.579, 18.362], [9.729, 7.33, 16.286], [2.562, 1.837, 21.59], [5.93, 0.578, 17.926], [9.634, 1.956, 19.456], [2.561, 3.091, 23.173], [0.773, 0.738, 20.014], [10.406, 8.249, 18.02], [2.524, 1.795, 19.519], [6.062, 4.557, 21.78], [6.062, 7.082, 21.586], [6.047, 1.968, 19.431], [7.813, 5.92, 19.97], [2.71, 5.28, 17.574], [7.97, 1.069, 16.074], [7.812, 0.424, 22.071], [0.81, 5.676, 22.068], [8.26, 8.748, 16.41], [7.901, 3.194, 19.76], [7.811, 1.798, 23.54], [0.812, 0.426, 22.071], [0.754, 8.244, 15.449], [7.813, 5.673, 22.069], [9.564, 7.082, 21.586], [6.061, 8.339, 23.168], [2.562, 9.81, 21.781], [9.456, 3.438, 17.629], [4.174, 3.579, 14.397], [1.124, 9.885, 17.018], [3.08, 8.666, 16.973], [5.932, 8.561, 17.349], [7.722, 6.499, 15.522], [6.382, 7.594, 15.861], [2.491, 6.876, 15.854], [3.87, 2.792, 15.856], [6.129, 3.441, 17.926], [6.204, 5.98, 17.913], [3.252, 5.023, 14.409], [0.622, 0.882, 15.681], [9.212, 6.008, 17.88]]}, "structure_after_r2SCAN": {"cell_angstrom": [10.5, 10.5, 29.0], "elements": "Si O Si O O O O O O Si O O O O Si Si O Si O Si O O O O Si O Si Si O O Si O O Si Si Si O O O Si O Si O O O Si Si Si Si O O O O O O O O O O O Si Si O O Si O O Si O O O O Hf O O O O O O O O O O O Hf Hf Hf O Hf O O O O O Hf Hf O O Hf O Hf O O O Hf O O O O Hf Hf O O Hf O O O O Hf Hf O O Hf Hf O O Hf O O Hf O O O Hf Hf O O O Hf O Hf O Hf O O Tc Y O O O Tc Y O O O O O O", "tags": "11101010110010101110000110000110000010011010110111100110111000100001110011112122211211121222111221212222121122212221211121121112211112211221222211111111111111", "positions_angstrom": [[5.2, 8.638, 11.863], [10.371, 0.944, 10.386], [2.272, 8.674, 11.594], [9.895, 1.526, 6.33], [2.141, 2.035, 10.561], [2.95, 8.216, 5.608], [3.688, 8.829, 12.406], [3.954, 6.67, 9.032], [11.216, 3.208, 14.725], [0.022, 0.367, 11.911], [7.539, 0.433, 5.561], [5.524, 9.154, 5.533], [1.493, 7.251, 11.816], [8.316, 4.594, 7.973], [7.806, 9.554, 11.595], [4.426, 3.384, 8.856], [1.973, 3.753, 12.37], [7.232, 4.653, 9.178], [9.753, 3.671, 12.498], [0.412, 2.685, 6.873], [1.203, 8.597, 7.519], [1.874, 0.763, 8.497], [1.94, 2.366, 6.456], [6.928, 6.088, 9.919], [7.084, 6.645, 11.454], [10.326, 4.081, 6.308], [7.068, 9.426, 6.003], [8.041, 10.284, 8.602], [0.317, 2.795, 8.502], [5.231, 8.713, 10.237], [0.628, 3.119, 13.162], [9.375, 7.399, 7.553], [2.1, 6.208, 7.102], [9.219, 7.242, 5.936], [4.06, 9.236, 6.262], [2.875, 1.327, 7.307], [0.519, 1.516, 12.908], [3.12, 4.274, 8.527], [8.546, 5.795, 5.611], [8.848, 4.59, 11.573], [6.347, 9.694, 12.358], [1.636, 7.568, 6.329], [5.697, 7.112, 12.195], [5.764, 4.244, 8.502], [8.015, 3.822, 10.377], [3.069, 2.892, 11.512], [8.265, 1.59, 6.438], [4.04, 8.275, 9.248], [0.535, 6.706, 10.61], [4.312, 3.32, 10.518], [7.641, 10.23, 10.135], [0.289, 7.352, 5.403], [3.415, 0.221, 6.263], [8.028, 7.962, 11.391], [2.688, 8.768, 10.014], [9.588, 9.929, 8.267], [7.715, 5.461, 12.365], [6.695, 2.686, 13.421], [9.076, 10.251, 12.303], [7.849, 1.303, 8.017], [10.303, 8.498, 8.316], [2.657, 5.803, 8.577], [1.454, 5.86, 9.611], [7.112, 9.356, 7.635], [8.732, 4.411, 6.429], [4.313, 8.902, 7.814], [8.168, 8.371, 5.402], [0.989, 1.677, 9.488], [1.224, 9.803, 11.98], [10.458, 8.022, 9.846], [4.19, 2.051, 7.953], [7.878, 3.098, 5.937], [6.321, 9.384, 17.902], [2.694, 5.298, 16.048], [2.619, 5.462, 19.585], [3.946, 2.102, 12.692], [2.886, 3.813, 23.426], [6.16, 2.681, 19.156], [6.388, 3.813, 23.427], [2.887, 9.062, 23.427], [11.639, 1.404, 21.417], [6.382, 0.227, 19.772], [8.46, 8.134, 14.121], [9.887, 9.061, 23.426], [9.754, 9.725, 17.538], [6.583, 4.344, 18.146], [8.157, 6.884, 19.348], [6.389, 9.061, 23.427], [2.793, 4.43, 17.907], [8.138, 9.379, 21.607], [8.136, 1.406, 21.418], [11.639, 9.378, 21.606], [9.857, 8.025, 19.009], [3.126, 2.67, 18.83], [11.422, 1.538, 15.902], [4.637, 7.911, 22.998], [6.384, 6.621, 23.364], [9.842, 5.73, 10.992], [11.638, 2.662, 23.0], [11.665, 0.214, 17.682], [6.388, 5.246, 21.897], [9.89, 3.812, 23.428], [9.89, 6.62, 23.367], [6.389, 1.372, 23.374], [11.529, 6.847, 19.306], [4.637, 4.131, 21.608], [6.659, 8.089, 19.268], [7.02, 6.36, 15.504], [11.638, 4.126, 21.604], [8.138, 2.661, 23.0], [11.638, 7.911, 22.998], [9.882, 0.268, 19.576], [2.888, 6.62, 23.371], [6.389, -0.001, 21.901], [4.632, 6.657, 21.413], [6.676, 5.363, 19.765], [2.888, 1.371, 23.373], [4.722, 0.186, 17.722], [9.837, 4.138, 18.21], [11.788, 6.814, 16.07], [4.64, 1.409, 21.419], [7.959, 0.182, 17.797], [11.678, 1.485, 19.272], [4.638, 2.663, 23.002], [2.826, 0.308, 19.827], [12.453, 7.826, 17.783], [4.585, 1.335, 19.344], [8.139, 4.129, 21.609], [8.139, 6.654, 21.415], [8.083, 1.555, 19.276], [9.917, 5.493, 19.798], [4.807, 4.834, 17.372], [9.859, 0.42, 15.897], [9.889, -0.004, 21.9], [2.887, 5.248, 21.897], [10.254, 8.176, 16.238], [9.934, 2.75, 19.61], [9.888, 1.37, 23.369], [2.889, -0.001, 21.9], [2.767, 7.791, 15.223], [9.89, 5.246, 21.898], [11.641, 6.654, 21.415], [8.138, 7.912, 22.997], [4.639, 9.383, 21.61], [11.492, 2.941, 17.54], [5.098, 2.871, 13.89], [3.101, 9.528, 16.689], [5.079, 8.281, 16.712], [7.978, 8.37, 16.895], [9.823, 6.035, 15.234], [8.538, 7.236, 15.521], [4.558, 6.469, 15.682], [4.934, 2.157, 15.394], [8.198, 3.022, 17.747], [8.283, 5.583, 17.748], [4.806, 4.564, 14.048], [2.463, 0.587, 15.348], [11.312, 5.538, 17.706]]}, "run_times": ["melt and quench of 2 cells with the learned potential PET-MAD, 64 runs (158 atoms): 2,080 to 5,128 s each on 4 vCPUs (AMD EPYC, Intel Xeon).", "r²SCAN relaxation, 128 runs (158 atoms): 125 to 677 s each on 16 vCPUs (AMD EPYC, Intel Xeon).", "HSE06 single point, 3 runs (158 atoms): 720 to 1,061 s each on 16 vCPUs (AMD EPYC)."]}